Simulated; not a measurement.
{"step": "RuH(PF3)* → Ru(PF3)* + H*", "face": "CsCl-type RuSi(110)", "about": "Part of a network of reactions for the thermal atomic layer deposition of RuSi on itself. The slab was cut from the crystal at rev-vdW-DF2's lattice (a = 2.931 Å), and is 6.3 Å thick, with its lowest 50% of atoms held and Ru and Si outermost. In rev-vdW-DF2 it had the lowest surface energy of 8 endings of 5 low-index faces that aren't polar, each in its smallest cell, at chemical potentials midway between those of the film's equilibria with its two neighbouring solids. In rev-vdW-DF2's tests of this slab with Cl, CO and an adatom, a finer k-mesh than the energies' moved an energy of adsorption by up to 0.03 eV (1.5%), a wider cell (where the site was the same) by 0.02 eV (1.1%), and more held layers by 0.04 eV (2.2%), where the percentages are of those energies' mean size. The film is taken to be this form of the crystal, though it may grow in another, or be amorphous.", "method": "Plane-wave PAW DFT in our DFT code. rev-vdW-DF2 made the structures and vibrations, from starts that learned potentials proposed, and r²SCAN+rVV10, optB88-vdW and RPBE are single points on those structures. optB88-vdW is close kin to rev-vdW-DF2, so their agreement shows little, and RPBE has no dispersion, so it binds large fragments too weakly. A star marks what is adsorbed. Each fragment is alone in its cell on a clean face, where a film that grows is crowded and rough. Energies are electronic, with no zero-point energy unless they say so. The slab is Ru32Si32, with its lowest 32 atoms held, in a cell of 0.97 nm² by 25 Å, with a dipole correction. Its k-mesh is 2×2 shifted for structures and 3×3 for energies, which are extrapolated from a Gaussian smearing of 0.2 eV. Each energy had a search for lower electronic states. rev-vdW-DF2's also tested for a magnet, and the other methods have spin only where it found one. Wavenumbers are with the slab held still, so by the reduced mass the stretch of a bond to one of its atoms is too low, by up to about half where that atom is much the lighter. Reactants and products are each at their lowest found, and apart, from runs that aren't among those timed here. Atoms count as bonded within 1.22 times the sum of their covalent radii plus 0.1 Å, and hollows of different stacking aren't told apart.", "search": "The learned potential PET-MAD began 18 scans and 40 guesses with the bonds half made, and refined the lowest, which it also tried at 24 other places. Another learned potential climbed from 32 copies of the lowest tops. DFT tried 4 of the lowest paths, and a lower one may exist. Moves between sites and conformers are taken to be faster than the step. One calculator jumped between all these structures, which is the likely cause of any warning on its trajectory's energy.", "known_errors": ["Against 15 barriers of small molecules on Ru, Rh, Ir and NiAl, derived from measurements (three are those of functionals that match molecular beams, one of them RPBE), the mean absolute error was 0.41 eV (46% of the mean size) in rev-vdW-DF2, 0.50 (55%) in r²SCAN+rVV10, 0.35 (39%) in optB88-vdW and 0.16 (18%) in RPBE. On average rev-vdW-DF2 put the 7 from the gas 0.56 eV (77%) too low, the 5 splittings on the surface 0.29 eV (31%) too low and the 3 recombinations 0.28 eV (22%) too high. In rev-vdW-DF2, 29 differences between them of over 0.2 eV (0.87 on average) were 58% off, and 86% had the right sign. So rev-vdW-DF2 missed our pass mark (0.2 eV and 25%, with differences under 50% off and 85% right in sign). RPBE met it. Trends between faces are barely tested. No measured case had a halogen, a precursor or a large ligand, or was on Mo or a silicide.", "In all 26 whole reactions that were checked against tabulated enthalpies (of metal halides, carbonyls and RuO₄), all four methods put the way from the gaseous precursor to the film too far uphill, by a mean 1.6 to 1.9 eV a molecule (47% to 57% of the mean size). Their spread doesn't show this error, and how it's shared among the steps is unknown.", "A random 162 steps were searched again on PET-MAD alone, about three times as hard and from another seed. In rev-vdW-DF2 its top was over 0.1 eV lower (about 14% of a typical barrier) in 24, and that much higher in 11. Only 10 of the lower ones were converged saddles that lead to the products, and those were at most 0.5 eV lower.", "As a test of the program alone, VASP made r²SCAN+rVV10 single points on the same structures for 1099 steps of smaller fragments without spin. Its barriers differed from our DFT code's by a mean 0.004 eV (0.6% of their mean size), and by at most 0.03."], "outcome": "The top is a saddle that was converged on DFT's forces, with a negative curvature along its mode. DFT relaxations from its two sides gave the structures before and after it. Those could stop at 0.05 eV/Å, so either may be a shelf and no true minimum.", "top_above_the_reactants_eV": {"rev-vdW-DF2": 0.61, "r²SCAN+rVV10": 0.69, "optB88-vdW": 0.59, "RPBE": 0.63, "range": "0.10 eV, 16% of their mean size (0.10 eV without RPBE)"}, "reaction_energy_eV": {"rev-vdW-DF2": 0.5, "r²SCAN+rVV10": 0.54, "optB88-vdW": 0.49, "RPBE": 0.47, "range": "0.07 eV, 14% of their mean size (0.05 eV without RPBE)", "signs": "agree"}, "rates": {"about": "By transition-state theory, at kT/h over the highest in free energy of the top and the two sides, with no tunnelling, diffusion or count of equivalent paths. Where two fragments meet, a constant is per site, and is to be multiplied by both coverages. The adsorbate's atoms vibrate harmonically on a rigid slab, with imaginary modes and those under 50 cm⁻¹ raised to that, which understates the entropy of what is loosely bound.", "°C": [200, 300, 400], "forward": {"rev-vdW-DF2_zero_point_change_to_the_top_eV": -0.07, "rev-vdW-DF2_prefactor_over_the_top_at_300_°C_per_s": "1.2e+13", "log10_rate_constant_per_s": {"rev-vdW-DF2": [7.3, 8.4, 9.1], "r²SCAN+rVV10": [6.4, 7.6, 8.5], "optB88-vdW": [7.5, 8.5, 9.3], "RPBE": [7.1, 8.2, 9.0], "range": [1.1, 0.9, 0.8], "range_without_RPBE": [1.1, 0.9, 0.8]}}, "backward": {"rev-vdW-DF2_zero_point_change_to_the_top_eV": -0.04, "rev-vdW-DF2_prefactor_over_the_top_at_300_°C_per_s": "5.2e+12", "log10_rate_constant_per_s": {"rev-vdW-DF2": [11.9, 12.1, 12.2], "r²SCAN+rVV10": [11.5, 11.8, 11.9], "optB88-vdW": [12.0, 12.2, 12.3], "RPBE": [11.5, 11.7, 11.9], "range": [0.5, 0.5, 0.4], "range_without_RPBE": [0.5, 0.4, 0.4]}}}, "in_rev-vdW-DF2": {"apart": {"RuH(PF3)*": "Ru to 2 Ru and 2 Si; H to 1 Ru", "Ru(PF3)*": "Ru to 2 Ru and 2 Si", "H*": "H to 1 Ru"}, "along_the_path": {"before": {"eV_against_the_top_on_the_structures_mesh": -0.6, "parting_Ru1–H6_Å": 1.84, "bonded": "Ru to 2 Ru and 2 Si; H to 1 Ru"}, "top": {"eV_against_the_top_on_the_structures_mesh": 0.0, "parting_Ru1–H6_Å": 2.33, "bonded": "Ru to 2 Ru and 2 Si; H to 1 Ru"}, "after": {"eV_against_the_top_on_the_structures_mesh": -0.07, "parting_Ru1–H6_Å": 3.49, "bonded": "Ru to 2 Ru and 2 Si; H to 1 Ru"}}, "at_the_top": {"bonds_to_the_slab_Å": {"Ru1–Si(s)": [2.22, 2.31], "Ru1–Ru(s)": [2.62, 2.9], "H6–Ru(s)": [1.72]}, "own_bonds_Å": {"Ru1–P3": 2.21, "F2–P3": 1.59, "P3–F4": 1.59, "P3–F5": 1.59}, "bader_charge_e": -0.87, "bader_charges_e": {"Ru1": -0.58, "F2": -0.79, "P3": 2.31, "F4": -0.8, "F5": -0.81, "H6": -0.19}, "work_function_eV": {"clean": 5.14, "with_it": 5.51}, "d_band_centre_of_the_bonded_atoms_when_clean_eV": -1.33, "largest_move_of_a_slab_atom_Å": 0.28, "wavenumbers_cm-1": "119i 26 28 40 96 144 150 198 223 267 335 351 388 486 788 802 805 1407", "structure_Å": "Ru1 0.00 0.00 1.53; F2 -0.68 0.78 4.63; P3 -1.18 0.94 3.13; F4 -2.70 0.53 3.37; F5 -1.40 2.51 3.20; H6 0.02 -2.33 1.45; Si(s) -1.13 -0.94 -0.14; Si(s) 0.88 1.67 0.19; Ru(s) -1.78 1.57 -0.13; Ru(s) 1.84 -0.84 -0.15; Ru(s) -0.01 -3.16 -0.06"}}, "run_times": ["a search for a fragment's poses with the learned potential PET-MAD (70 atoms): 600 s on 16 vCPUs (AMD EPYC).", "a search for a step's saddles with the learned potential PET-MAD (70 atoms): 1,015 s on 16 vCPUs (Intel Xeon).", "rev-vdW-DF2 search for a saddle and its ends in our DFT code, with the learned potential PET-MAD choosing the steps, 2 runs (70 atoms): 377 to 917 s each on 16 vCPUs (AMD EPYC, Intel Xeon).", "rev-vdW-DF2 relaxation of a slab in our DFT code (64 atoms): 22 s on 16 vCPUs (AMD EPYC).", "rev-vdW-DF2 single point on a slab in our DFT code, with a search for lower electronic states, 3 runs (64 to 70 atoms): 13 to 244 s each on 16 vCPUs (AMD EPYC).", "r²SCAN+rVV10 single point on a slab in our DFT code, with a search for lower electronic states, 2 runs (64 to 70 atoms): 79 to 89 s each on 16 vCPUs (AMD EPYC).", "optB88-vdW single point on a slab in our DFT code, with a search for lower electronic states, 2 runs (64 to 70 atoms): 22 to 30 s each on 16 vCPUs (AMD EPYC).", "RPBE single point on a slab in our DFT code, with a search for lower electronic states, 2 runs (64 to 70 atoms): 19 to 25 s each on 16 vCPUs (AMD EPYC).", "searches for saddles and their ends with a learned potential, and not DFT (70 atoms): 19 s on one shared H100.", "rev-vdW-DF2 force constants of an adsorbate by finite differences in our DFT code (70 atoms): 432 s on 16 vCPUs (Intel Xeon)."]}